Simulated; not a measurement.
{"formula": "Tl2MnSnSe4", "space_group": "I-42m", "property": "magnetic ordering temperature, exchange couplings and magnons", "method": {"name": "r²SCAN+rVV10 fit to collinear orders' energies, with a classical Monte Carlo", "program": "The DFT code and UppASD 6.0.2", "known_error": "On insulators in our tests, it came within a quarter of the measured ordering temperature for 8 of 17, and was mostly too high."}, "notes": ["These values belong to the calculated collinear order, which may well not be the real one, and another order would have others.", "The couplings are from the energies of collinear orders, with the relaxed crystal held. 12 runs were made, in cells of up to 32 atoms. The k-meshes have 24 to 48 points. The order's distortion, which is averaged out of the structure, is left out of these runs too. It lowers the calculated order, so the model can understate that order's stability and its ordering temperature.", "The model leaves out anisotropy, which can hold a collinear order against a small gain.", "The Curie–Weiss temperature is much rougher than an ordering temperature, and can have the wrong sign where couplings compete.", "A coupling's neighbours are the number of such pairs that an atom of its first site has, on average.", "With the same couplings, quantum spins S would have mean-field and Curie–Weiss temperatures (S + 1)/S times as large as these classical ones.", "For Cr, Mn, Fe and Ni, r²SCAN's couplings are about 1.2 to 2.2 times too strong (judging by Alaei et al., arXiv:2504.15764). Classical spins order too low, which partly hides that in the temperature.", "The values leave out spin–orbit coupling.", "The remaining notes are on the crystal's structure and ground state.", "Without a U, the gap in r²SCAN+rVV10 of a compound with moments on an open d shell can be several times too narrow.", "With spin–orbit coupling a gap in r²SCAN+rVV10 is usually too narrow, so it needn't be nearer the real one than the gap without.", "r²SCAN+rVV10 can choose the wrong magnetic order, or give one to a crystal that really has none."], "caution": "Some of these results are doubtful; see the notes after them.", "values": {"neel_temperature_K": null, "mean_field_temperature_K": null, "curie_weiss_temperature_K": -85, "model_keeps_the_order": false, "magnon_bandwidth_meV": null, "mean_spins_with_what_they_induce_μB": {"Mn": 5.0}, "chief_couplings": [{"pair": "Mn–Mn", "distance_Å": 6.61, "neighbours": 8, "spins": "half opposed", "J_meV": -1.71}, {"pair": "Mn–Mn", "distance_Å": 6.71, "neighbours": 2, "spins": "opposed", "J_meV": -3.46}, {"pair": "Mn–Mn", "distance_Å": 8.06, "neighbours": 4, "spins": "half opposed", "J_meV": -0.36}]}, "structure": {"cell": {"a": 8.057, "c": 6.711}, "sites": [["Tl", "4c", 0, 0.5, 0], ["Mn", "2a", 0, 0, 0], ["Sn", "2b", 0, 0, 0.5], ["Se", "8i", 0.1702, 0.1702, 0.253]], "relaxed_in": "r²SCAN+rVV10", "starting_structure": "a calculated one, made by putting other elements into a structure from the Materials Project or the Crystallography Open Database and relaxing it with the learned potential PET-OMat"}, "ground_state": {"method": "r²SCAN+rVV10", "program": "dft", "energy_above_hull_meV_per_atom": 0, "magnetic_order": "antiferromagnetic"}, "notes_on_the_results": {"notes": ["They are fitted to E = −Σ J e·e over pairs of unit vectors, so a positive J favours parallel spins. There are 3 couplings, out to 8.1 Å, which take in those of longer bonds. The fit misses the energies by 0.25 meV per spin, where those energies span 15 meV per spin. So large a misfit could hide weak couplings that matter, so the results are rough.", "All of one atom's couplings add up to: Mn +6.92 meV. In such a sum each counts as positive where it favours this order. In the model, parallel spins lie 14 meV per spin above this order, with the structure held.", "Cooled in UppASD, the model ends in a spiral or canted state, 0.97 meV per spin below this order. That gain is 21.9% of the cooled state's energy. In that state the Mn–Mn pairs at 6.61 Å that are parallel in this order have a mean cosine of −0.50, and the Mn–Mn pairs at 6.71 Å that are opposed in this order have a mean cosine of −0.50.", "In a classical Monte Carlo (UppASD) the cooled state orders at 13 K, against 34 K in mean field. Since that state isn't the collinear order that was calculated, neither of its temperatures is given as a value.", "The remaining notes are on the crystal's structure and ground state.", "In its magnetic order, a distortion shifts atoms by up to 0.01 Å, which is averaged out in the structure that is given."]}, "run_times": {"this_property": ["r²SCAN+rVV10 single point, 10 runs (spin-polarised): from 11 s (32 atoms, 3×3×3 k-mesh) to 41 s (32 atoms, 36 k-points) on 16 vCPUs, summing to 3.9 min.", "r²SCAN+rVV10 single point, 2 runs (16 atoms, 48 k-points, spin-polarised): 36 to 53 s each on 4 vCPUs (Intel Xeon).", "UppASD, classical Heisenberg Monte Carlo temperature scan with the model's ground state (2 spins and 14 couplings per cell, supercells of some thousands of spins): 30 s on 16 vCPUs (AMD EPYC).", "Together these used 76 vCPU-minutes."]}}